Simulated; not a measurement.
{"formula": "Au5GaAl", "space_group": "Imma", "property": "relaxed structure and formation energy", "method": {"name": "r²SCAN", "program": "dft", "known_error": "On alloys and other crystals with few anions or none in our tests, it missed measured formation enthalpies by 0.05 eV per atom and volumes by 1.5% on average. Its competing phases and elements may have used any of our builds. Put on one zero, their energies agreed within 0.13 meV per atom in nine of ten, but about one magnetic run in fifty ended in another state."}, "notes": ["A learned potential took the relaxation's first steps, and DFT finished it. No distortion of lower symmetry was looked for, except any that an order of spins or orbitals brings, so the crystal may be unstable against one.", "The values with spin–orbit coupling rest on a further run, with no atom moved. All the others leave it out.", "The hull is built from a list of measured and predicted phases of these elements, in the same method. Most of those were relaxed by a learned potential and then loosely by DFT, which in a few left the potential's cell as it was.", "In our tests the cohesive energies of 22 transition metals missed by 0.4 eV per atom on average, and a compound carries its elements' errors in proportion.", "The states at the Fermi level are averaged over about 0.1 eV.", "A label such as Au1 counts that element's sites, in the structure's order.", "The formation energy is relative to fcc Au, α-Ga and fcc Al.", "Our list of phases has no other structure of this formula, so none was compared."], "structure": {"cell": {"a": 6.133, "b": 7.714, "c": 10.988}, "sites": [["Au", "4e", 0, 0.25, 0.053], ["Au", "16j", 0.2361, 0.0466, 0.6197], ["Ga", "4c", 0.25, 0.25, 0.25], ["Al", "4e", 0, 0.25, 0.7561]], "relaxed_in": "r²SCAN", "before_relaxation": {"source": "a calculated one from the Alexandria database", "space_group": "Imma", "cell": {"a": 6.221, "b": 7.731, "c": 11.166}, "sites": [["Au", "4e", 0, 0.25, 0.0509], ["Au", "16j", 0.2355, 0.0465, 0.6199], ["Ga", "4c", 0.25, 0.25, 0.25], ["Al", "4e", 0, 0.25, 0.7567]]}}, "values": {"formation_energy_eV_per_atom": -0.15, "energy_above_hull_meV_per_atom": 66, "cohesive_energy_eV_per_atom": 3.51, "band_gap_eV": 0.0, "states_at_fermi_level_per_eV_per_atom": 0.33, "unenhanced_sommerfeld_coefficient_mJ_per_K2_per_mol_of_atoms": 0.77, "density_g_per_cm3": 13.82, "volume_Å3_per_atom": 18.57, "magnetic_order": "none", "formation_energy_with_spin_orbit_eV_per_atom": -0.159, "band_gap_with_spin_orbit_eV": 0.0, "states_at_fermi_level_with_spin_orbit_per_eV_per_atom": 0.34, "dimensions_of_bonding": 3, "is_polar": false, "nearest_neighbours_Å": {"Au–Al": 2.61, "Au–Ga": 2.65}, "neighbours": {"Au1": "2 Ga at 2.65 Å and 8 Au (4 at 2.90 and 4 at 2.95 Å)", "Au2": "2 Al at 2.61 and 2.64 Å, 1 Ga at 2.70 Å and 7 Au at 2.73 to 3.24 Å", "Ga": "6 Au (2 at 2.65 and 4 at 2.70 Å) and 2 Ga at 3.07 Å", "Al": "8 Au (4 at 2.61 and 4 at 2.64 Å) [cube]"}, "shortest_distances_of_other_pairs_Å": {"Al–Al": 3.07}, "lowest_mixture_of_other_formulas": [{"formula": "Au4Al", "space_group": "P2_13", "share_of_atoms": 0.446, "formation_energy_eV_per_atom": -0.212, "structure_is_from": "the Materials Project"}, {"formula": "Au3Ga2", "space_group": "Pnma", "share_of_atoms": 0.357, "formation_energy_eV_per_atom": -0.187, "structure_is_from": "Alexandria"}, {"formula": "Au8Al3", "space_group": "R-3c", "share_of_atoms": 0.196, "formation_energy_eV_per_atom": -0.274, "structure_is_from": "the Materials Project"}], "energy_above_that_mixture_meV_per_atom": 66}, "notes_on_the_results": {"notes": ["No lower state came from starting with parallel spins."]}, "run_times": {"relaxation_and_ground_state": ["The learned potential PET-MAD, first guess at the structure, which DFT may not use (14 atoms): 10 s on 4 vCPUs (AMD EPYC).", "r²SCAN single point, 2 runs (14 atoms): 17 s (144 k-points, light settings) and 19 s (32 k-points, spin-polarised) on 4 vCPUs (Intel Xeon).", "r²SCAN single point, 3 runs (14 atoms): from 7 s (144 k-points, spin-polarised, light settings) to 20 s (384 k-points) on 16 vCPUs, summing to 34 s.", "r²SCAN relaxation, 2 runs (14 atoms): 14 s (384 k-points, 6 steps) and 19 s (144 k-points, 7 steps) on 16 vCPUs.", "r²SCAN single point with band energies (14 atoms, 192 k-points, bands at 169 k-points): 34 s on 16 vCPUs (Intel Xeon).", "r²SCAN single point with density of states (14 atoms, 75 k-points, 600-point k-mesh for the density of states): 26 s on 16 vCPUs (Intel Xeon).", "r²SCAN+SOC single point with density of states (14 atoms, 75 k-points, 600-point k-mesh for the density of states): 60 s on 16 vCPUs (Intel Xeon).", "Together these used 53 vCPU-minutes."]}}